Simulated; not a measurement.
{"molecule": "MoBr5", "what": "How molybdenum pentabromide ionises, takes up an electron and breaks into ions, in the gas", "formula": "Br5Mo", "about": "Each species is calculated as one molecule in vacuum, in its lowest form found. Molecules are chosen to fill series, and some have never been made.", "series": ["The ions of MBr5, in the gas", "The ions of MoX5, in the gas", "The ions of MoCl₅₋ₙBrₙ, in the gas", "The ions of MoBrₙ, in the gas", "Ions by the loss of Br from MBr5, in the gas", "Ions by the loss of X from MoX5, in the gas", "Ions by the loss of Br from MoCl₅₋ₙBrₙ, in the gas", "Ions by the loss of Br from MoBrₙ, in the gas"], "method": {"program": "PySCF 2.15.1, with density fitting. Our own code converges most of its orbitals, by direct minimisation, moves the atoms, and does some of its sums in a faster order.", "structures": "Relaxed in ωB97X-D3(BJ) and def2-TZVP (def2-SVP on C and H past 12 atoms), with core potentials beyond Kr, and with diffuse s and p functions for an anion. Differences of its forces gave the harmonic vibrations. Hirshfeld's charges and spins rest on spherical, spin-restricted Hartree–Fock atoms in their ground configurations, with fractional fillings.", "search": "A neutral's shapes, conformers and spins were searched with the learned potential OrbMol-v2, and then with DFT. Each ion was relaxed in its likely spins, first in def2-SVP, from the neutral's structure, from forms that the potential proposed and, with up to 8 atoms, from stretched and bent ones. It's the lowest form that any start reached, even if its bonds changed. Other isomers weren't searched for, and may lie lower.", "energies": "Differences of single points on those structures, with all electrons and scalar relativity (X2C), in x2c-TZVPPall with diffuse s, p and d functions (on H, x2c-TZVPall with a diffuse s). Each electronic state is the lowest found in ωB97X-D3(BJ), and the other methods start from it. Open shells are unrestricted, and so is a singlet where that was found to lower it. The main method is ωB97M-V, whose VV10 term is added after convergence, and B2GP-PLYP is a double hybrid. Each species has the spin that is lowest in ωB97M-V, unless all three other functionals put another lower. PBE0, and r²SCAN more so, tend to spread a hole or an extra electron too widely, which makes such ions too stable. An anion counts only if it holds its electron, in ωB97M-V and at its own structure, since the energy of one that doesn't depends on the basis.", "CCSD(T)": "On BHandHLYP's determinant of the same state, in x2c-QZVPPall with diffuse s to f functions (on H, x2c-TZVPPall with diffuse s and p). The empty orbitals are cut to the natural ones with fillings over about 10⁻⁴, and MP2 adds the rest. The valence is correlated, with the outer core of groups 1 to 12 and the filled d shell of groups 13 and 14. It isn't extrapolated to a complete basis.", "shared_terms": "Every method's value includes the same spin–orbit shift, from two-component X2C with Boettger's screening, in a split-valence basis, with 30% exact and 70% non-collinear Slater exchange, whose spin part is scaled where a transition metal's spin would otherwise change. In tests that scaling itself lowered a state by up to 0.14 eV (2% of an ionisation energy), and which states had it isn't recorded. The shift can also miss much of a degenerate level's lowering, which matters most in small radicals of heavy metals. Adiabatic values and thresholds are for 0 K, with the same unscaled zero-point energies. Vertical ones have none. An affinity is positive where the anion lies below the neutral.", "neutrals_whose_search_was_refined_in_PBE0-D3(BJ)_in_dft": ["MoBr5", "MoBr4"]}, "checks_against_measurements": ["On 24 measured vertical ionisation energies of transition metals' compounds (d⁰ and d¹⁰ halides and oxides, metallocenes and two carbonyls), ωB97M-V is off by a mean of 0.22 eV (2.3%), which passes the limit of 5% that was set beforehand, as do its trends. It had no case like this one, so this counts as unchecked.", "On 23 measured adiabatic ionisation energies of transition metals' compounds (small oxides, carbonyls, Cp compounds and three monofluorides), ωB97M-V is off by a mean of 0.22 eV (2.9%), which passes the limit of 5% that was set beforehand, as do its trends. It had no case like this one, so this counts as unchecked.", "On 36 measured adiabatic electron affinities of transition metals' compounds (mostly oxides and carbonyls, with only two halides), ωB97M-V is off by a mean of 0.20 eV (9.8%), which passes the limit of 12% that was set beforehand, as do its trends. It had no case like this one, so this counts as unchecked.", "On 14 measured vertical detachment energies (two thirds of them of metal halides' closed-shell anions), ωB97M-V is off by a mean of 0.13 eV (2.7%), but that is too few to judge. It gave no value for 1 more. Its mean signed error is -2.0%, and its largest is 0.22 eV. Its differences between related molecules are 17% off, and 5 of the 5 that are clearly not zero have the right sign. The other methods' mean errors are PBE0-D3(BJ) 11.1% on 14, r²SCAN-D4 15.0% on 14, B2GP-PLYP-D3(BJ) 5.4% on 14, CCSD(T) 1.2% on 14.", "On 16 measured thresholds of dissociative ionisation (of halomethanes, three hydrides and three carbonyls), ωB97M-V is off by a mean of 0.25 eV (2.1%), which passes the limit of 3% that was set beforehand, as do its trends. It had no case like this one, so this counts as unchecked.", "Vertical affinities and the other thresholds have no check of their own."], "check_of_the_search": "120 of these molecules, of up to 25 atoms, were drawn at random and calculated again from other starts, with twice the search. Of 63 main-group ones, 59 kept their ionisation energies and adiabatic affinity within 0.05 eV (about 0.5% of an ionisation energy), and in 1 a value changed by over 0.2 eV or only one search found the ion. Of 57 with a transition metal, 54 kept their ionisation energies and adiabatic affinity within 0.05 eV (about 0.5% of an ionisation energy), and in none a value changed by over 0.2 eV or only one search found the ion.", "check_in_a_second_code": "Psi4 1.11 repeated ωB97M-V's single points for 56 small molecules drawn at random, from its own first guess and with no search for the electronic state. Of 99 adiabatic ionisation energies and affinities, 88 agree within 0.02 eV (about 0.2% of an ionisation energy, or 1% of an affinity), and 9 differ by over 0.1 eV. In 8 of those Psi4's total energies are the higher, as they would be if it stopped in a higher state. The median difference is 0.3 meV. ", "doubts": ["Some of these results are doubtful; see the notes after them."], "ionisation": {"vertical_ionisation_energy": {"eV": {"ωB97M-V": 9.14, "PBE0-D3(BJ)": 8.77, "r²SCAN-D4": 8.43, "B2GP-PLYP-D3(BJ)": 8.31, "CCSD(T)": 8.7}, "agreement": "They agree on its sign, and span 0.83 eV (9% of ωB97M-V's).", "of_which_eV": {"spin–orbit": -0.02}}, "adiabatic_ionisation_energy": {"eV": {"ωB97M-V": 9.1, "PBE0-D3(BJ)": 8.75, "r²SCAN-D4": 8.48, "B2GP-PLYP-D3(BJ)": 8.37, "CCSD(T)": 8.75}, "agreement": "They agree on its sign, and span 0.73 eV (8% of ωB97M-V's).", "of_which_eV": {"zero-point": 0.0, "spin–orbit": -0.01}}, "the_ion's_relaxation_from_the_neutral's_structure_in_ωB97M-V_eV": -0.05, "the_orbital_that_is_emptied_in_ωB97M-V": {"percent_on": {"Mo 4d": 64, "Br 4p": 34}, "rms_radius_Å": 1.8, "without_that_electron_it_is_a": "singlet"}}, "attachment": {"vertical_electron_affinity": {"eV": {"ωB97M-V": 3.74, "PBE0-D3(BJ)": 3.45, "r²SCAN-D4": 3.21, "B2GP-PLYP-D3(BJ)": 3.18, "CCSD(T)": 3.46}, "agreement": "They agree on its sign, and span 0.56 eV (15% of ωB97M-V's).", "of_which_eV": {"spin–orbit": 0.03}}, "adiabatic_electron_affinity": {"eV": {"ωB97M-V": 4.44, "PBE0-D3(BJ)": 4.12, "r²SCAN-D4": 3.94, "B2GP-PLYP-D3(BJ)": 3.87, "CCSD(T)": 4.19}, "agreement": "They agree on its sign, and span 0.57 eV (13% of ωB97M-V's).", "of_which_eV": {"zero-point": 0.01, "spin–orbit": -0.02}}, "anion's_vertical_detachment_energy": {"eV": {"ωB97M-V": 4.51, "PBE0-D3(BJ)": 4.13, "r²SCAN-D4": 3.83, "B2GP-PLYP-D3(BJ)": 3.87, "CCSD(T)": 4.17}, "agreement": "They agree on its sign, and span 0.68 eV (15% of ωB97M-V's).", "of_which_eV": {"spin–orbit": -0.1}}, "the_ion's_relaxation_from_the_neutral's_structure_in_ωB97M-V_eV": -0.73, "the_extra_electron's_orbital_in_the_relaxed_anion_in_ωB97M-V": {"percent_on": {"Mo 4d": 64, "Br 4p": 34}, "rms_radius_Å": 1.8, "without_that_electron_it_is_a": "doublet"}}, "breaking": {"a_threshold_is": "The least energy that an electron has to bring, for two parts at rest in their lowest forms. An ion can appear later than that, since no barrier or rate of breaking is calculated, and attachment happens only at the molecule's resonances, which aren't calculated either. A negative threshold means that the step gives out energy. To break a bond into neutrals or an ion pair, an electron usually has to excite the molecule first, which can take several eV more than the energy given. Only the breaks that are listed were calculated, and another, such as one within a ligand or the loss of H2 or HX, may need less.", "breaks": [{"parts": [{"species": "MoBr4", "name": "molybdenum tetrabromide", "spins": {"MoBr4": "triplet", "MoBr4⁺": "doublet", "MoBr4⁻": "quartet"}, "in_ωB97M-V_eV": {"adiabatic ionisation energy": 8.63, "adiabatic electron affinity": 3.06}}, {"species": "Br", "name": "bromine atom", "spins": {"Br": "doublet", "Br⁺": "triplet", "Br⁻": "singlet"}, "in_ωB97M-V_eV": {"adiabatic ionisation energy": 11.71, "adiabatic electron affinity": 3.23}}], "thresholds": [{"bond dissociation energy at 0 K": "MoBr5 → MoBr4 + Br", "eV": {"ωB97M-V": 0.96, "PBE0-D3(BJ)": 1.26, "r²SCAN-D4": 1.42, "B2GP-PLYP-D3(BJ)": 1.55, "CCSD(T)": 1.26}, "agreement": "They agree on its sign, and span 0.59 eV (61% of ωB97M-V's).", "of_which_eV": {"zero-point": -0.03, "spin–orbit": -0.13}}, {"dissociative ionisation": "e⁻ + MoBr5 → MoBr4⁺ + Br + 2 e⁻", "eV": {"ωB97M-V": 9.6, "PBE0-D3(BJ)": 9.67, "r²SCAN-D4": 9.65, "B2GP-PLYP-D3(BJ)": 9.65, "CCSD(T)": 9.64}, "agreement": "They agree on its sign, and span 0.07 eV (1% of ωB97M-V's).", "of_which_eV": {"zero-point": -0.02, "spin–orbit": -0.14}, "dissociation_energy_of_MoBr5⁺_into_these_in_ωB97M-V_eV": 0.49}, {"dissociative ionisation": "e⁻ + MoBr5 → MoBr4 + Br⁺ + 2 e⁻", "eV": {"ωB97M-V": 12.67, "PBE0-D3(BJ)": 13.01, "r²SCAN-D4": 13.23, "B2GP-PLYP-D3(BJ)": 13.22, "CCSD(T)": 12.93}, "agreement": "They agree on its sign, and span 0.56 eV (4% of ωB97M-V's).", "of_which_eV": {"zero-point": -0.03, "spin–orbit": -0.18}, "dissociation_energy_of_MoBr5⁺_into_these_in_ωB97M-V_eV": 3.57}, {"dissociative attachment": "e⁻ + MoBr5 → MoBr4⁻ + Br", "eV": {"ωB97M-V": -2.1, "PBE0-D3(BJ)": -1.54, "r²SCAN-D4": -1.2, "B2GP-PLYP-D3(BJ)": -1.11, "CCSD(T)": -1.66}, "agreement": "They agree on its sign, and span 0.99 eV (47% of ωB97M-V's).", "of_which_eV": {"zero-point": -0.05, "spin–orbit": -0.12}, "dissociation_energy_of_MoBr5⁻_into_these_in_ωB97M-V_eV": 2.34}, {"dissociative attachment": "e⁻ + MoBr5 → MoBr4 + Br⁻", "eV": {"ωB97M-V": -2.27, "PBE0-D3(BJ)": -2.0, "r²SCAN-D4": -1.91, "B2GP-PLYP-D3(BJ)": -1.68, "CCSD(T)": -2.0}, "agreement": "They agree on its sign, and span 0.59 eV (26% of ωB97M-V's).", "of_which_eV": {"zero-point": -0.03, "spin–orbit": 0.03}, "dissociation_energy_of_MoBr5⁻_into_these_in_ωB97M-V_eV": 2.17}, {"ion pair": "e⁻ + MoBr5 → MoBr4⁺ + Br⁻ + e⁻", "eV": {"ωB97M-V": 6.36, "PBE0-D3(BJ)": 6.4, "r²SCAN-D4": 6.32, "B2GP-PLYP-D3(BJ)": 6.42, "CCSD(T)": 6.38}, "agreement": "They agree on its sign, and span 0.10 eV (2% of ωB97M-V's).", "of_which_eV": {"zero-point": -0.02, "spin–orbit": 0.01}}]}], "notes": ["In ωB97M-V the lowest dissociative ionisation here is e⁻ + MoBr5 → MoBr4⁺ + Br + 2 e⁻, at 9.60 eV. It's the lowest in the other methods too.", "In ωB97M-V the lowest dissociative attachment here is e⁻ + MoBr5 → MoBr4 + Br⁻, at -2.27 eV. It's the lowest in the other methods too."]}, "structures": [{"species": "MoBr5", "spin": "doublet", "⟨S²⟩_in_ωB97M-V": 0.76, "in_ωB97X-D3(BJ)": {"parts": [{"part": "Mo", "count": 1, "Hirshfeld_charge_e": 0.52, "Hirshfeld_spin": 0.85}, {"part": "Br", "count": 4, "distances_Å": {"Mo–Br": 2.403}, "Hirshfeld_charge_e": -0.13, "Hirshfeld_spin": 0.04}, {"part": "Br", "count": 1, "distances_Å": {"Mo–Br": 2.305}, "Hirshfeld_charge_e": 0.01, "Hirshfeld_spin": -0.01}], "angles_degrees": {"Br–Mo–Br": [85, 106, 108, 144, 148]}, "zero_point_energy_eV": 0.133, "harmonic_wavenumbers_cm⁻¹": "11 76 80 111 122 124 142 206 259 325 327 369", "atoms_Å": "Mo 0.000 0.000 0.000; Br 0.255 1.186 -2.074; Br 2.400 0.119 0.127; Br -2.109 1.148 0.158; Br -0.501 -2.194 -0.497; Br 0.067 0.225 2.392"}}, {"species": "MoBr5⁺", "spin": "singlet", "spins_relaxed": ["singlet", "triplet"], "electronic_energies_of_other_low_spins_over_this_one_eV": {"triplet": {"ωB97M-V": 0.06, "PBE0-D3(BJ)": 0.24, "r²SCAN-D4": 0.47, "B2GP-PLYP-D3(BJ)": 0.7}}, "starts_relaxed": {"by the learned potential": 38, "by DFT": 17}, "in_ωB97X-D3(BJ)": {"parts": [{"part": "Mo", "count": 1, "Hirshfeld_charge_e": 0.63}, {"part": "Br", "count": 4, "distances_Å": {"Mo–Br": 2.361}, "Hirshfeld_charge_e": 0.05}, {"part": "Br", "count": 1, "distances_Å": {"Mo–Br": 2.273}, "Hirshfeld_charge_e": 0.16}], "angles_degrees": {"Br–Mo–Br": [86, 105, 106, 147, 151]}, "zero_point_energy_eV": 0.137, "harmonic_wavenumbers_cm⁻¹": "13 76 86 104 110 125 164 200 280 332 334 390", "atoms_Å": "Mo 0.000 0.000 0.000; Br 1.960 -0.972 -0.889; Br -0.396 -1.156 1.917; Br -1.147 -1.148 -1.716; Br -1.752 1.579 -0.117; Br 1.378 1.825 0.591"}}, {"species": "MoBr5⁻", "spin": "triplet", "⟨S²⟩_in_ωB97M-V": 2.02, "spins_relaxed": ["singlet", "triplet"], "electronic_energies_of_other_low_spins_over_this_one_eV": {"singlet": {"ωB97M-V": 0.36, "PBE0-D3(BJ)": 0.36, "r²SCAN-D4": 0.38, "B2GP-PLYP-D3(BJ)": 0.36, "note": "This is a mixture of spins (⟨S²⟩ is 1.00 in ωB97M-V), so the pure singlet's gap may differ much. It's probably about twice as large."}}, "starts_relaxed": {"by the learned potential": 23, "by DFT": 15}, "in_ωB97X-D3(BJ)": {"parts": [{"part": "Mo", "count": 1, "Hirshfeld_charge_e": 0.41, "Hirshfeld_spin": 1.67}, {"part": "Br", "count": 3, "distances_Å": {"Mo–Br": 2.403}, "Hirshfeld_charge_e": -0.22, "Hirshfeld_spin": 0.04}, {"part": "Br", "count": 2, "distances_Å": {"Mo–Br": 2.518}, "Hirshfeld_charge_e": -0.38, "Hirshfeld_spin": 0.11}], "angles_degrees": {"Br–Mo–Br": [90, 120, 180]}, "zero_point_energy_eV": 0.119, "harmonic_wavenumbers_cm⁻¹": "46 47 97 97 101 101 102 186 235 261 325 325", "atoms_Å": "Mo 0.000 0.000 0.000; Br 1.883 -0.544 -1.391; Br -0.407 -1.242 2.017; Br -1.425 -1.625 -1.291; Br -1.477 1.791 -0.624; Br 1.425 1.626 1.290"}}], "notes_on_the_results": {"doubts": ["ωB97M-V is 0.44 eV from CCSD(T) for e⁻ + MoBr5 → MoBr4⁻ + Br (and over 0.35 eV for the adiabatic ionisation energy and the vertical ionisation energy), so the main value is unsure.", "CCSD(T) is unsure, since its triples move it by 0.91 eV for e⁻ + MoBr5 → MoBr4⁻ + Br (and over 0.6 eV for 1 more threshold).", "The triplet of MoBr5⁺ lies too close to its singlet to be sure of its spin."]}, "run_times": ["ωB97X-D3(BJ) relaxations of a neutral species, with its vibrations, and its single points in four functionals and with spin–orbit coupling, and its ions at that structure, its Hartree–Fock orbitals and its dipole in small fields, in PySCF, 2 runs (5 to 6 atoms): 1,843 to 3,760 s each on 8 vCPUs (AMD EPYC).", "CCSD(T) in a quadruple-zeta basis, in PySCF, 6 runs (6 atoms): 672 to 4,986 s each on 32 vCPUs (AMD EPYC, Intel Xeon).", "search over the ions' shapes, conformers and spins, with the learned potential OrbMol-v2, 2 runs (5 to 6 atoms): 23 to 40 s each on 4 vCPUs (AMD EPYC).", "ωB97X-D3(BJ) relaxations of a cation, with its vibrations, and its single points in four functionals and with spin–orbit coupling, in PySCF, 2 runs (5 to 6 atoms): 1,877 to 8,937 s each on 8 vCPUs (AMD EPYC).", "ωB97X-D3(BJ) relaxations of an anion, with its vibrations, and its single points in four functionals and with spin–orbit coupling, in PySCF, 2 runs (5 to 6 atoms): 3,256 to 9,171 s each on 8 vCPUs (AMD EPYC, Intel Xeon).", "CCSD(T) in a quadruple-zeta basis, in PySCF, 6 runs (5 atoms): 1,852 to 4,294 s each on 16 vCPUs (AMD EPYC).", "ωB97X-D3(BJ) relaxations of a neutral species, with its vibrations, and its single points in four functionals and with spin–orbit coupling, and its ions at that structure, its Hartree–Fock orbitals and its dipole in small fields, in PySCF (1 atoms): 18 s on 4 vCPUs (AMD EPYC).", "CCSD(T) in a quadruple-zeta basis, in PySCF, 3 runs (1 atoms): 13 to 16 s each on 4 vCPUs (AMD EPYC).", "ωB97X-D3(BJ) relaxations of a cation, with its vibrations, and its single points in four functionals and with spin–orbit coupling, in PySCF (1 atoms): 17 s on 4 vCPUs (AMD EPYC).", "ωB97X-D3(BJ) relaxations of an anion, with its vibrations, and its single points in four functionals and with spin–orbit coupling, in PySCF (1 atoms): 22 s on 4 vCPUs (AMD EPYC)."]}